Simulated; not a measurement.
{"formula": "C16H28Mg3N2O24", "space_group": "P-1", "property": "spin–orbit splittings at the band edges", "method": {"name": "r²SCAN with spin–orbit coupling", "program": "dft", "known_error": "In our tests on 11 semiconductors with no atom heavier than tellurium, r²SCAN's split-off energies were typically 5% under the measured ones (in Carrier and Wei, arXiv:cond-mat/0403409), while its gaps are usually too narrow, and its spin splittings have had only one test against measurement (Sakano et al., arXiv:1205.3005)."}, "notes": ["The bands, and so the gap, were made self-consistent with spin–orbit coupling, with no atom moved.", "The crystal has an inversion, which with time reversal keeps every level twofold, so no band's spins are split.", "Coordinates of k are in the reciprocal axes of the conventional cell.", "The remaining notes are on the crystal's structure and ground state.", "The gap in r²SCAN+rVV10 is typically 20 to 30% too narrow, by our tests."], "structure": {"cell": {"a": 7.123, "b": 8.899, "c": 10.916, "alpha": 74.49, "beta": 74.66, "gamma": 78.29}, "sites": [["N", "2i", 0.2807, 0.3795, 0.3238], ["H", "2i", 0.041, 0.0025, 0.7494], ["H", "2i", 0.0664, 0.7412, 0.7033], ["H", "2i", 0.0886, 0.6865, 0.995], ["H", "2i", 0.0908, 0.8644, 0.5704], ["H", "2i", 0.1093, 0.1566, 0.7581], ["H", "2i", 0.1233, 0.2495, 0.036], ["H", "2i", 0.2401, 0.5396, 0.8403], ["H", "2i", 0.2255, 0.4818, 0.7201], ["H", "2i", 0.2861, 0.6026, 0.5256], ["H", "2i", 0.3419, 0.9578, 0.0557], ["H", "2i", 0.3412, 0.7226, 0.1096], ["H", "2i", 0.355, 0.7921, 0.6929], ["H", "2i", 0.349, 0.9739, 0.6295], ["H", "2i", 0.3962, 0.986, 0.9015], ["Mg", "1a", 0, 0, 0], ["Mg", "2i", 0.294, 0.1367, 0.3227], ["C", "2i", 0.2538, 0.2831, 0.5517], ["C", "2i", 0.2766, 0.4185, 0.434], ["C", "2i", 0.2877, 0.4244, 0.0984], ["C", "2i", 0.2912, 0.5709, 0.4357], ["C", "2i", 0.2998, 0.4862, 0.2116], ["C", "2i", 0.3163, 0.6827, 0.318], ["C", "2i", 0.3224, 0.64, 0.2032], ["C", "2i", 0.3271, 0.8484, 0.3182], ["O", "2i", 0.007, 0.8454, 0.6587], ["O", "2i", 0.0185, 0.2251, 0.0047], ["O", "2i", 0.0221, 0.0764, 0.8043], ["O", "2i", 0.2228, 0.5769, 0.7501], ["O", "2i", 0.2369, 0.3077, 0.6622], ["O", "2i", 0.2514, 0.1514, 0.5286], ["O", "2i", 0.2699, 0.5219, 0.9942], ["O", "2i", 0.2795, 0.8907, 0.4253], ["O", "2i", 0.2894, 0.2773, 0.1213], ["O", "2i", 0.2979, 0.9524, 0.9797], ["O", "2i", 0.3775, 0.9471, 0.2127], ["O", "2i", 0.4087, 0.885, 0.6896]], "relaxed_in": "r²SCAN+rVV10", "starting_structure": "a measured one from the Crystallography Open Database"}, "values": {"r²SCAN_gap_without_the_coupling_eV": 3.42, "r²SCAN_gap_with_the_coupling_eV": 3.42, "valence_top_at": "zone-boundary point k = (0, 0, 0.5)", "conduction_bottom_at": "zone-boundary point k = (0, 0, 0.5)", "valence_spin_splitting_meV": 0, "valence_spin_splitting_coefficient_α_eV_Å": 0, "conduction_spin_splitting_meV": 0, "conduction_spin_splitting_coefficient_α_eV_Å": 0}, "ground_state": {"method": "r²SCAN+rVV10", "program": "dft", "energy_above_hull_meV_per_atom": 93, "magnetic_order": "none"}, "notes_on_the_results": {"notes": ["Without the coupling, neither edge is a threefold level that lies clear of the other bands, so no split-off energy is given."]}, "run_times": {"this_property": ["r²SCAN single point, 2 runs (73 atoms): 10 s (18 k-points) and 32 s (72 k-points) on 16 vCPUs (AMD EPYC).", "r²SCAN single point with band energies, 3 runs (73 atoms, 18 k-points): from 15 s (bands at 15 k-points) to 38 s (bands at 76 k-points) on 16 vCPUs (AMD EPYC), summing to 86 s.", "r²SCAN+SOC single point with band energies (73 atoms, 18 k-points, with a search for the band edges over many further k-points): 40 s on 16 vCPUs (AMD EPYC).", "Together these used 45 vCPU-minutes."]}}